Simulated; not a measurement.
{"formula": "In2Hf3S6", "space_group": "C2/m", "property": "Bader charges", "method": {"name": "r²SCAN, with Bader's analysis of the density", "program": "our DFT code", "known_error": "In our tests on over 100 crystals, our DFT code's and VASP's mean charges of an element differed by 0.01 e in the median, and by about 0.3 e at most, in perchlorates, where our DFT code's match a calculation with all the electrons."}, "notes": ["A Bader charge is not an oxidation state: in a salt it's usually smaller, and in an alloy it also counts how the atoms share the space.", "Our own script averages the atoms' charges, and gives any maximum of the density on a bond between two like atoms of a non-metal or metalloid to those atoms.", "Electrons between the atoms, as in an electride, count as an atom's unless the density has a maximum there.", "The values leave out spin–orbit coupling."], "caution": "The crystal's structure or ground state is in some doubt; see the notes after the results.", "values": {"mean_charges_e": {"In": 0.49, "Hf": 2.13, "S": -1.23}, "mean_basin_volumes_Å3": {"In": 33.8, "Hf": 12.3, "S": 27.7}}, "structure": {"cell": {"a": 6.203, "b": 10.811, "c": 9.348, "beta": 117.36}, "sites": [["In", "4g", 0, 0.2184, 0], ["Hf", "2c", 0, 0, 0.5], ["Hf", "4h", 0, 0.3352, 0.5], ["S", "4i", 0.2074, 0, 0.3195], ["S", "8j", 0.2888, 0.1667, 0.6783]], "relaxed_in": "r²SCAN", "starting_structure": "a calculated one from the Alexandria database"}, "ground_state": {"method": "r²SCAN", "program": "our DFT code", "energy_above_hull_meV_per_atom": 54, "magnetic_order": "none"}, "notes_on_the_results": {"notes": ["The basins leave out 3% of the cell, where the density is under 0.001 electrons per bohr³.", "The remaining notes are on the crystal's structure and ground state.", "The crystal's relaxation moved far from the starting structure."]}, "run_times": {"this_property": ["Our DFT code, r²SCAN single point with Bader charges (11 atoms, 360 k-points): 16 s on 16 vCPUs (AMD EPYC)."]}}